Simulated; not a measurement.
{"formula": "MgSO4", "space_group": "Pnma", "property": "relaxed structure and formation energy", "method": {"name": "r²SCAN", "program": "dft", "known_error": "On oxides and halides in our tests, it missed measured formation enthalpies by 0.07 eV per atom and volumes by 1% on average. Its competing phases and elements may have used any of our builds. Put on one zero, their energies agreed within 0.13 meV per atom in nine of ten, but about one magnetic run in fifty ended in another state."}, "notes": ["A learned potential took the relaxation's first steps, and DFT finished it. No distortion of lower symmetry was looked for, except any that an order of spins or orbitals brings, so the crystal may be unstable against one.", "The hull is built from a list of measured and predicted phases of these elements, in the same method. Most of those were relaxed by a learned potential and then loosely by DFT, which in a few left the potential's cell as it was.", "A label such as O1 counts that element's sites, in the structure's order.", "A crystal with this formula and space group has been made, but this one began from another, predicted structure, and needn't have the same arrangement of atoms.", "The formation energy is relative to hcp Mg, orthorhombic S₈ and O₂ molecules.", "The gap in r²SCAN is typically 20 to 30% too narrow, by our tests."], "structure": {"cell": {"a": 9.795, "b": 5.896, "c": 4.84}, "sites": [["Mg", "4c", 0.2207, 0.25, 0.0626], ["S", "4c", 0.4048, 0.25, 0.6209], ["O", "4c", 0.0511, 0.25, 0.8241], ["O", "4c", 0.3796, 0.25, 0.3237], ["O", "8d", 0.1632, 0.5515, 0.2575]], "relaxed_in": "r²SCAN", "before_relaxation": {"source": "a calculated one from the Alexandria database", "space_group": "Pnma", "cell": {"a": 9.962, "b": 5.994, "c": 4.927}, "sites": [["Mg", "4c", 0.2196, 0.25, 0.0541], ["S", "4c", 0.4011, 0.25, 0.6104], ["O", "4c", 0.0458, 0.25, 0.8338], ["O", "4c", 0.3764, 0.25, 0.3167], ["O", "8d", 0.1663, 0.5536, 0.2463]]}}, "values": {"formation_energy_eV_per_atom": -2.113, "energy_above_hull_meV_per_atom": 10, "cohesive_energy_eV_per_atom": 4.78, "band_gap_eV": 6.82, "gap_is_direct": false, "least_direct_gap_eV": 6.83, "density_g_per_cm3": 2.86, "volume_Å3_per_atom": 11.65, "magnetic_order": "none", "dimensions_of_bonding": 3, "is_polar": false, "nearest_neighbours_Å": {"S–O": 1.46, "Mg–O": 2.01}, "neighbours": {"Mg": "6 O at 2.01 to 2.20 Å [MgO₆ octahedron, angles 64 to 117°]", "S": "4 O (2 at 1.46 and 2 at 1.50 Å)", "O1": "1 S at 1.46 Å and 1 Mg at 2.02 Å", "O2": "1 S at 1.46 Å and 1 Mg at 2.01 Å", "O3": "1 S at 1.50 Å and 2 Mg at 2.09 and 2.20 Å"}, "shortest_distances_of_other_pairs_Å": {"Mg–Mg": 3.86}, "lowest_mixture_of_other_formulas": [{"formula": "Mg3O(SO4)2", "space_group": "P2_1/m", "share_of_atoms": 0.583, "formation_energy_eV_per_atom": -2.224, "structure_is_by_analogy": true}, {"formula": "MgS2O7", "space_group": "P-1", "share_of_atoms": 0.417, "formation_energy_eV_per_atom": -1.793, "structure_is_from": "the Materials Project"}], "energy_above_that_mixture_meV_per_atom": -69}, "measured": ["Measured on MgSO4 (phase not stated): cohesive energy 2708.1 kJ/mol (enthalpy of atomisation at 298 K).", "Measured on MgSO4 (phase not stated): cohesive energy 4.668 eV per atom (from formation enthalpy).", "Measured on MgSO4 (phase not stated): cohesive energy 2708.1 kJ/mol, or 4.6779 eV per atom (298 K).", "Measured on MgSO4 (orthorhombic): density 2.93 g/cm³.", "Measured on MgSO4 (orthorhombic): density 2.93 g/cm³ (observed density).", "Measured on MgSO4 (Cmcm): density 2.93 g/cm³.", "Measured: formation enthalpy -1285 kJ/mol (powder, 298.15 K, HCl solution calorimetry).", "Measured: formation enthalpy -1290 kJ/mol (powder, 298.15 K, HCl solution calorimetry by Ko and Daut).", "Measured: volume 11.30 Å³/atom (4 K, diffraction).", "Measured: volume 11.35 Å³/atom (diffraction)."], "notes_on_the_results": {"notes": ["Through its 6 O, Mg shares an edge with 1 S, and corners with 4 Mg (Mg–O–Mg 128°) and 4 S. Through its 4 O, S shares an edge with 1 Mg, and corners with 4 Mg.", "The crystal lies 10 meV per atom above another structure of this formula, a measured one (COD 2300128) in space group Cmcm. That structure has a formation energy of −2.123 eV per atom and 11.0 Å³ per atom, and is listed with 12 atoms in its primitive cell. On its own mesh of k-points, that structure's gap is 6.6 eV in r²SCAN.", "No moments survive from a start with parallel spins.", "The band gap is indirect, from a point near k = (0, 0, 0.35) to Γ. The least direct gap lies at Γ. Here k is in the reciprocal axes of the conventional cell."]}, "run_times": {"relaxation_and_ground_state": ["The learned potential PET-MAD, first guess at the structure, which DFT may not use (24 atoms): 13 s on 4 vCPUs (Intel Xeon).", "r²SCAN single point, 2 runs (24 atoms): 20 s (36 k-points, spin-polarised) and 20 s (144 k-points) on 4 vCPUs (AMD EPYC).", "r²SCAN relaxation (24 atoms, 36 k-points, 5 steps): 7 s on 16 vCPUs (AMD EPYC).", "r²SCAN single point with band energies (24 atoms, 36 k-points, bands at 73 k-points): 12 s on 16 vCPUs (AMD EPYC).", "r²SCAN single point with band energies (24 atoms, 36 k-points, bands at 23 k-points): 15 s on 4 vCPUs (AMD EPYC).", "Together these used 9.6 vCPU-minutes."]}}